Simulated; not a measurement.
{"formula": "Rb2HgSnSe4", "space_group": "I-42m", "property": "band gap under pressure", "method": {"name": "r²SCAN+rVV10, from cells of slightly less and more volume with the shape and atoms relaxed, at 0 K", "program": "dft", "known_error": "In our tests of r²SCAN on nine mostly stiff crystals without moments, the gap's dE/d ln V was on average 1.0 eV from the measured one and its dE/dP 7 meV per GPa, though a soft crystal's error per GPa can be many times that."}, "notes": ["The slopes leave out spin–orbit coupling, which can change them.", "The remaining notes are on the crystal's structure and ground state.", "The gap in r²SCAN+rVV10 is typically 20 to 30% too narrow, by our tests.", "With spin–orbit coupling a gap in r²SCAN+rVV10 is usually too narrow, so it needn't be nearer the real one than the gap without."], "caution": "Some of these results are doubtful; see the notes after them.", "structure": {"cell": {"a": 8.242, "c": 7.067}, "sites": [["Rb", "4c", 0, 0.5, 0], ["Hg", "2a", 0, 0, 0], ["Sn", "2b", 0, 0, 0.5], ["Se", "8i", 0.1681, 0.1681, 0.2679]], "relaxed_in": "r²SCAN+rVV10", "starting_structure": "a calculated one, made by putting other elements into a structure from the Materials Project or the Crystallography Open Database and relaxing it with the learned potential PET-OMat"}, "values": {"gap_slope_with_pressure_meV_per_GPa": null, "gap_slope_with_log_volume_eV": null, "least_direct_gap_slope_with_log_volume_eV": -0.88, "hydrostatic_bulk_modulus_GPa": 23.9}, "ground_state": {"method": "r²SCAN+rVV10", "program": "dft", "energy_above_hull_meV_per_atom": 0, "band_gap_eV": 1.94, "band_gap_with_spin_orbit_eV": 1.82, "magnetic_order": "none"}, "notes_on_the_results": {"notes": ["With 2% less and more volume (steps of 0.02 in ln V), and the shape and atoms relaxed, the pressure changes by +0.50 and −0.45 GPa, which is a bulk modulus of 23.9 GPa. Each 1% of volume changes a by 0.39% and c by 0.22%.", "The r²SCAN+rVV10 gap changes by −26 meV when squeezed and by −6 meV when stretched. Those make no single slope, as the bottom of the conduction bands moves to another k-point when stretched. The squeezed side alone gives a dE/d ln V of 1.28 eV and the stretched side −0.32, and neither counts as a result.", "The least direct gap changes by +17 meV when squeezed and by −18 meV when stretched, so its dE/d ln V is −0.88 eV and its dE/dP is 36.8 meV per GPa.", "A slope of under 1 eV in the volume is within the method's error, so even its sign is unsure."]}, "run_times": {"this_property": ["r²SCAN+rVV10 relaxation in a fixed cell, 5 runs (8 atoms, 192 k-points): from 10 s (1 step) to 32 s (3 steps) on 16 vCPUs, summing to 84 s.", "r²SCAN+rVV10 single point with band energies, 3 runs (8 atoms, 45 k-points, bands at 29 k-points): 19 to 20 s each on 4 vCPUs (Intel Xeon), summing to 59 s.", "Together these used 26 vCPU-minutes."]}}